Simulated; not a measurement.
{"formula": "Na2CeI6", "space_group": "R-3", "property": "electric field gradients and quadrupole couplings", "method": {"name": "r²SCAN+rVV10", "program": "dft", "known_error": "In our tests on 74 crystals, 83 quadrupole couplings of various elements lay typically 10% from the measured ones, and within 25% four times in five, though small ones can be far off."}, "notes": ["The gradients are for atoms at rest. Vzz is the tensor's principal value of largest size. A coupling is the size of eQVzz/h, for the isotope's tabulated quadrupole moment Q (Stone, IAEA, INDC(NDS)-0833, 2021).", "Spin–orbit coupling is left out, which can move the gradients at and beside Ce and I. In our tests it moved some heavy elements' by next to nothing, and Bi's in Bi₂Se₃ by over half.", "The remaining notes are on the crystal's structure and ground state.", "r²SCAN leaves the 4f electron of trivalent Ce at the Fermi level, which can make an insulator a metal. A partly filled 4f shell has several states in r²SCAN, and a calculation can end in one that is up to 0.1 eV per atom above the lowest.", "With spin–orbit coupling a gap in r²SCAN+rVV10 is usually too narrow, so it needn't be nearer the real one than the gap without."], "caution": "The crystal's structure or ground state is in some doubt; see the notes after the results.", "values": {"sites": {"Na": {"Vzz_1e21_V_per_m2": 0.038, "asymmetry": 0.0, "isotope": "23Na", "quadrupole_coupling_size_MHz": 0.095, "highest_NQR_line_MHz": 0.047}, "Ce": {"Vzz_1e21_V_per_m2": -0.94, "asymmetry": 0.0}, "I": {"Vzz_1e21_V_per_m2": 9.95, "asymmetry": 0.06, "Vzz_axis": "towards a neighbouring Ce", "isotope": "127I", "quadrupole_coupling_size_MHz": 165, "highest_NQR_line_MHz": 49.6}}}, "structure": {"cell": {"a": 7.708, "c": 20.717}, "sites": [["Na", "6c", 0, 0, 0.3309], ["Ce", "3a", 0, 0, 0], ["I", "18f", -0.0054, 0.3155, 0.9141]], "relaxed_in": "r²SCAN+rVV10", "starting_structure": "a calculated one, made by putting other elements into a structure from the Materials Project or the Crystallography Open Database and relaxing it with the learned potential PET-OMat"}, "ground_state": {"method": "r²SCAN+rVV10", "program": "dft", "energy_above_hull_meV_per_atom": 26, "magnetic_order": "none"}, "notes_on_the_results": {"notes": ["Among the atoms of I, Vzz lies along 3 different directions.", "By Löwdin's projections, I's p orbital along the axis of Vzz holds 1.69 electrons, and the two across it 1.83 each on average. These counts move charge from anions to cations, so they compare only between sites with like neighbours, and to about 0.03 electron. In our tests an imbalance of under 0.2 electron followed the gradient poorly.", "The remaining notes are on the crystal's structure and ground state.", "At its size, the gap in r²SCAN+rVV10 is typically 20 to 40% too narrow, by our tests, and can be under half the real one.", "Its Ce comes out tetravalent, with no moment, which is doubtful in a compound without N, O, F or Cl: in our tests Ce was trivalent in all 30 such compounds that had a gap and a measured structure, though most of their formulas ask for that. So the real crystal, if it exists, may have moments on Ce, and then a narrower gap or none, whatever the method's usual error."]}, "run_times": {"this_property": ["r²SCAN+rVV10 single point with electric field gradients (9 atoms, 5×5×5 k-mesh): 89 s on 4 vCPUs (Intel Xeon).", "r²SCAN+rVV10 single point (9 atoms, 5×5×5 k-mesh): 42 s on 4 vCPUs (AMD EPYC).", "Together these used 8.7 vCPU-minutes."]}}